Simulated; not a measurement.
{"formula": "Ga3Sn(BO3)4", "space_group": "R32", "property": "orbital make-up of the electronic states", "method": {"name": "r²SCAN, with Löwdin's projections of the states", "program": "our DFT code", "known_error": "In our tests on 61 crystals, our DFT code and VASP agreed within 0.05 eV on a centre and 1 point on a share nine times in ten, but another choice of orbitals often changes a share by 10 to 60% of itself, and typically moves a centre by 0.1 eV, or by 0.3 for an early metal's d and 0.7 for a metal's p."}, "notes": ["Our DFT code projects the states on free atoms' orbitals, made orthogonal by Löwdin's method, and our own script averages over energy, so counts and shares are approximate.", "A shell's centre is the mean energy of the middle 80% of its filled states, over all its element's atoms, and its marks are the means around their 10% and 90% points. Its count includes its share of the bonds, so a formally empty shell has one too.", "What a shell has below the lowest energy that is counted, as in the 2s bands of N, O and F, is left out, so its count can be short.", "Energies are from the valence-band top, and states are counted down to −12 eV, or −17 for Ga 4s and Sn 5s. A shell may have gaps between its marks, so its centre is a mean and needn't be a level. Weight in a distant band can pull a mark far out, and the centre too.", "The shares of the highest filled and the lowest empty state are means over any states that are degenerate with them. Those within 0.3 eV can differ, since a flatter band nearby can outweigh that state.", "The rest of the states lies in shells that aren't named, such as most elements' outer s, or in no orbital, as between the atoms.", "These states are calculated without spin–orbit coupling, which would split Sn 5p.", "The remaining notes are on the crystal's structure and ground state.", "A non-collinear magnetic order, of which none was calculated, may be lower.", "r²SCAN can choose the wrong magnetic order, or give one to a crystal that really has none."], "caution": "The crystal's structure or ground state is in some doubt; see the notes after the results.", "values": {"filled_shells": {"Ga 4s": {"electrons_per_atom": 0.5, "centre_eV": -8.67, "lower_mark_eV": -10.0, "upper_mark_eV": -4.9}, "Ga 4p": {"electrons_per_atom": 0.8, "centre_eV": -6.51, "lower_mark_eV": -8.9, "upper_mark_eV": -3.7}, "Sn 5s": {"electrons_per_atom": 1.4, "centre_eV": -5.47, "lower_mark_eV": -9.1, "upper_mark_eV": -0.2}, "Sn 5p": {"electrons_per_atom": 0.9, "centre_eV": -5.74, "lower_mark_eV": -7.8, "upper_mark_eV": -3.6}, "B 2p": {"electrons_per_atom": 1.0, "centre_eV": -6.61, "lower_mark_eV": -8.7, "upper_mark_eV": -4.1}, "O 2p": {"electrons_per_atom": 4.9, "centre_eV": -4.97, "lower_mark_eV": -8.6, "upper_mark_eV": -2.6}}, "shares_within_0.3_eV_of_the_valence_band_top_percent": {"O 2p": 46, "Sn 5s": 44, "Ga 4p": 2, "B 2p": 2, "the rest": 6}, "shares_within_0.3_eV_of_the_conduction_band_bottom_percent": {"Sn 5s": 46, "O 2p": 43, "B 2p": 2, "Ga 4p": 2, "the rest": 6}, "shares_of_the_highest_filled_state_percent": {"O 2p": 46, "Sn 5s": 44, "B 2p": 2, "Ga 4p": 1, "Sn 5p": 1, "the rest": 5}, "shares_of_the_lowest_empty_state_percent": {"Sn 5s": 45, "O 2p": 45, "B 2p": 2, "Ga 4p": 2, "Ga 4s": 1, "the rest": 6}}, "structure": {"cell": {"a": 9.467, "c": 7.398}, "sites": [["Ga", "9d", 0.552, 0, 0], ["Sn", "3a", 0, 0, 0], ["B", "3b", 0, 0, 0.5], ["B", "9e", 0.4482, 0, 0.5], ["O", "9e", 0.5925, 0, 0.5], ["O", "9e", 0.8545, 0, 0.5], ["O", "18f", 0.0275, 0.2137, 0.1817]], "relaxed_in": "r²SCAN", "starting_structure": "a calculated one from the Alexandria database"}, "ground_state": {"method": "r²SCAN", "program": "our DFT code", "energy_above_hull_meV_per_atom": 75, "magnetic_order": "antiferromagnetic"}, "notes_on_the_results": {"notes": ["The remaining notes are on the crystal's structure and ground state.", "In r²SCAN, a gap as narrow as this crystal's is often half the real one, or less.", "By the formula's charges, its Sn has a partly filled s shell, so in the real crystal those ions may split into two valences, and have no moments. In our tests the lowest forms of BaBiO₃, SrBiO₃ and BiO₂ had two Bi sites and no moments."]}, "run_times": {"this_property": ["Our DFT code, r²SCAN single point with density of states (40 atoms, 4×4×4 k-mesh, 8×8×8 k-mesh for the density of states, spin-polarised): 84 s on 16 vCPUs (AMD EPYC)."]}}